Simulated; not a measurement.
{"film": "amorphous Ga–Zn oxide (Ga:Zn = 5:1)", "defect": "one H in an oxygen vacancy", "method": "Plane-wave PAW DFT in VASP 6.6.1, with the potentials In_d, Ga_d_GW, Zn, O and H, at 450 eV, in a periodic amorphous cell of about 72 metal atoms, made self-consistent at the one k-point (¼, ¼, ¼). Each run begins with a rough one in PBEsol, which in a charged cell gives a BRMIX warning, as it starts from neutral atoms. Every run is a single point at a structure that r²SCAN relaxed in our DFT code, in a cell that a learned potential had quenched. A defect's structure is a minimum from a search about one site. It needn't be the lowest there, nor its charge the stable one. The cell has one defect for about 100 O, and a uniform background cancels any charge. Its O are matched to the perfect film's by the least movement, which also names any vacant site, and a distance from the defect is from the nearest of that site and its H. r²SCAN and LAK are meta-GGAs, and HSE06 is a screened hybrid. A quadrupole coupling, as NMR sees it, is C_Q = eQV_zz/h, where V_zz is the largest principal value in size of the electric field gradient at the nucleus, with the atoms at rest and no spin. η is that tensor's asymmetry, from 0 to 1, and near 1 the sign of C_Q means little. Q is 2.85783 for ²H, −25.58 for ¹⁷O, 772 for ¹¹⁵In, 107 for ⁷¹Ga and 122 for ⁶⁷Zn, in mb (Pyykkö, Mol. Phys. 116, 1328, 2018), the last good to 8%. The cores are frozen, so their polarisation is left out. The atoms described are any H, any hydroxyl's O, the nearest metal to any H on metal and, where electrons are trapped, the nearby metal or pair of metals whose spheres gain most s electrons in r²SCAN. Beside an H, those must also match the metals that hold the electrons in our DFT code. If that leaves no O or no metal, the most changed one is added, which is that within 4 Å whose 1s level the defect moves most, up or down. In, Ga and Zn count as bonded to O within 2.65, 2.35 and 2.5 Å, and to H within 2.45, 2.2 and 2.25, and H to O within 1.3.", "film's_making": "The film is modelled by 8 cubic, periodic and stoichiometric cells of 174 atoms, with no surface and no hydrogen of their own. A learned potential cooled each from a melt, at 10 K/ps from 1,900 to 700 K, at no pressure. r²SCAN relaxed the cells to zero pressure, though a cube keeps a shear stress of about 1 GPa, and aged them: it put a vacancy (neutral, and +2) or a proton at each O, or a hydride beside each metal atom, relaxed, undid that and relaxed again, and kept any form that was over 0.04 eV lower with no O–O or metal–metal bond. A wider search can still find lower ones. A sputtered or ALD film isn't made so, and its structure may differ.", "known_errors": "Against PySCF's r²SCAN with all electrons in 11 small molecules, the gradients at In, Ga and Zn were on average 10 to 12% too small with the usual potentials, and 2 to 4% with semicore ones, which free the next s and p shells. With either they were about 4% too small at O, and 3% too large at H. In four cells of amorphous InGaZnO₄, semicore potentials raised In's by 10%, Ga's by 9% and Zn's by 4%. No value here is corrected for that. In five defects' cells with the usual potentials, a cutoff of 600 eV or four k-points moved an element's in r²SCAN by under 1% on average. No larger cell was tried, and no second code has repeated a film.", "lab_check": "Against seven measured couplings of Zn, Ga and O in crystalline oxides and hydroxides, r²SCAN's median miss was 20%, which misses our bar of 15%, LAK's 20% and HSE06's 18%. r²SCAN's were 20 to 26% too small at three Ga, 43% at the one Zn, and up to 17% too large at three O. With semicore potentials, which we tried afterwards, its median miss was 18%. We found none at In or H, or in a film.", "series": "Quadrupole couplings: single H atoms in oxygen vacancies in amorphous Ga–Zn oxide (Ga:Zn = 5:1)", "cell": {"name": "cell 1, site 136", "atoms_with_no_defect": "Ga60 Zn12 O102", "side_Å": 12.77, "film's_density_g/cm³": 5.2}, "charge": "−1", "hydrogen_is": "H on metal", "metals_about_the_vacant_site_in_the_perfect_film": "Ga3", "atoms_within_4_Å_of_the_defect_or_described_below,_by_their_numbers_in_this_cell,_xyz_in_Å": "the vacant site: 0.62 0.42 -0.87; H 173: 0.00 0.00 0.00; Ga 20: 0.28 -1.49 -0.10; Ga 34: -0.27 1.66 -0.90; Ga 8: 1.75 0.77 -2.04; O 161: -1.36 -0.07 1.69; O 134: 0.29 2.44 0.81; O 155: 1.94 -1.53 0.79; O 97: -2.14 1.41 -0.43; Ga 12: -0.28 1.32 2.31; O 126: -2.01 -1.33 -1.15; O 133: 0.77 -2.11 -1.76; Ga 22: -2.73 -0.21 0.33; O 127: 3.22 1.20 0.02; O 101: -0.82 -2.72 0.78; O 106: 1.58 0.97 2.41; O 93: 0.91 0.74 -3.90; O 89: 3.25 -0.34 -2.32; Ga 9: 2.25 2.29 1.10; O 78: -0.82 3.16 -1.83; Ga 25: 2.17 -0.78 2.53; O 120: 2.77 2.23 -2.91; Zn 68: -0.95 -2.08 -2.71; O 104: -1.94 0.83 -3.28; Ga 18: -0.72 0.25 -4.54; Ga 58: -2.17 -0.49 3.30; O 113: 2.57 3.82 -0.12", "about_this_form": ["Its H is bonded as at charge +1, and metals nearby trap the two further electrons. Except in Ga-rich films with no In, such forms nearly always lie over their site's form at +1 in HSE06, even with the Fermi level at the conduction edge."], "nuclei": [{"nucleus": "²H of atom 173", "is": "an H on metal", "neighbours_(and_how_many_O_each_metal_has)": "Ga at 1.52 Å (3 O), Ga at 1.90 Å (3 O); nearest O at 2.17 and 2.59 Å", "C_Q_MHz": {"r²SCAN": 0.109, "LAK": 0.113, "HSE06": 0.111}, "η": {"r²SCAN": 0.06, "LAK": 0.05, "HSE06": 0.07}}, {"nucleus": "¹⁷O of atom 127", "is": "the most changed O within 4 Å", "neighbours_(and_how_many_O_each_metal_has)": "Ga at 1.79 Å (4 O), Ga at 1.81 Å (5 O)", "from_the_defect_Å": 2.86, "in_the_perfect_film": "Ga at 1.84 Å (4 O), Ga at 1.88 Å (5 O), Ga at 1.94 Å (4 O)", "moved_from_there_Å": 0.02, "in_the_perfect_film_in_r²SCAN": {"C_Q_MHz": 6.72, "η": 0.22}, "C_Q_MHz": {"r²SCAN": 5.82, "LAK": 5.44, "HSE06": 5.99}, "η": {"r²SCAN": 0.65, "LAK": 0.65, "HSE06": 0.66}}, {"nucleus": "⁷¹Ga of atom 20", "is": "the nearest metal to an H on metal", "neighbours": "O at 1.84, 1.87 and 1.88 Å; H at 1.52 Å; nearest metal Zn at 2.94 Å", "from_the_defect_Å": 1.52, "in_the_perfect_film": "O at 1.88, 1.92, 1.93, 1.93 and 2.11 Å; nearest metal Zn at 2.81 Å", "moved_from_there_Å": 0.22, "in_the_perfect_film_in_r²SCAN": {"C_Q_MHz": -10.9, "η": 0.59}, "C_Q_MHz": {"r²SCAN": -23.6, "LAK": -23.7, "HSE06": -23.9}, "η": {"r²SCAN": 0.52, "LAK": 0.53, "HSE06": 0.53}}, {"nucleus": "⁷¹Ga of atom 8", "is": "a metal with a share of the trapped electrons", "neighbours": "O at 1.89, 1.98 and 2.05 Å; nearest metal Ga at 2.48 Å", "from_the_defect_Å": 1.66, "in_the_perfect_film": "O at 1.81, 1.86, 1.88 and 1.94 Å; nearest metal Ga at 3.14 Å", "moved_from_there_Å": 0.7, "s_electrons_gained_in_r²SCAN": 0.16, "in_the_perfect_film_in_r²SCAN": {"C_Q_MHz": -20.0, "η": 0.8}, "C_Q_MHz": {"r²SCAN": -37.1, "LAK": -38.9, "HSE06": -38.7}, "η": {"r²SCAN": 0.38, "LAK": 0.37, "HSE06": 0.37}}, {"nucleus": "⁷¹Ga of atom 34", "is": "a metal with a share of the trapped electrons", "neighbours": "O at 1.86, 1.95 and 1.96 Å; H at 1.90 Å; nearest metal Ga at 2.48 Å", "from_the_defect_Å": 1.52, "in_the_perfect_film": "O at 1.78, 1.83, 1.84 and 1.90 Å; nearest metal Ga at 3.04 Å", "moved_from_there_Å": 0.39, "s_electrons_gained_in_r²SCAN": 0.06, "in_the_perfect_film_in_r²SCAN": {"C_Q_MHz": -16.3, "η": 0.94}, "C_Q_MHz": {"r²SCAN": 23.2, "LAK": 24.0, "HSE06": 23.7}, "η": {"r²SCAN": 0.87, "LAK": 0.93, "HSE06": 0.93}}], "other_atoms_within_4_Å": {"columns": "the atom (and its neighbours), its distance from the defect in Å, C_Q in MHz in the perfect film in r²SCAN, the same here in r²SCAN, LAK and HSE06, and η here in r²SCAN", "rows": ["O 161 (Ga3) 2.17 3.20 3.60 3.37 3.76 0.66", "O 134 (Ga3Zn) 2.59 -1.66 1.38 1.31 1.41 0.63", "O 155 (Ga3) 2.60 5.87 5.69 5.37 5.85 0.29", "O 97 (Ga2Zn) 2.60 5.25 5.33 5.05 5.50 0.31", "Ga 12 (5 O) 2.67 15.5 13.0 12.9 13.3 0.43", "O 126 (Ga3Zn) 2.67 -2.72 4.31 4.15 4.43 0.60", "O 133 (GaZn2) 2.69 5.38 4.73 4.45 4.88 0.67", "Ga 22 (5 O) 2.75 10.9 19.0 19.0 19.5 0.27", "O 101 (Ga3) 2.95 5.94 6.19 5.89 6.34 0.32", "O 106 (Ga3) 3.04 4.84 4.65 4.33 4.84 0.59", "O 93 (Ga3, was Ga2) 3.06 5.57 5.71 5.33 5.90 0.29", "O 89 (Ga3) 3.10 5.76 5.95 5.62 6.14 0.71", "Ga 9 (5 O) 3.17 21.1 19.8 19.7 20.5 0.79", "O 78 (Ga3) 3.24 5.26 4.18 3.99 4.31 0.81", "Ga 25 (5 O) 3.42 15.1 12.0 12.2 12.3 0.41", "O 120 (Ga4, was Ga3) 3.47 5.33 -2.83 -2.68 -2.96 0.59", "Zn 68 (4 O) 3.48 27.2 18.5 18.6 18.6 0.56", "O 104 (Ga3) 3.54 6.32 6.29 6.00 6.45 0.23", "Ga 18 (4 O) 3.91 -18.2 -6.8 -6.8 -6.9 0.54", "Ga 58 (5 O) 3.98 -11.9 14.9 15.3 15.5 0.86", "O 113 (Ga3) 3.99 5.84 5.83 5.44 6.02 0.78"]}, "run_times": ["r²SCAN ground state, with core levels and field gradients, in VASP, 2 runs (174 atoms): 551 to 600 s each on 16 vCPUs (Intel Xeon).", "LAK ground state, with core levels and field gradients, in VASP (174 atoms): 746 s on 16 vCPUs (AMD EPYC).", "HSE06 ground state, with core levels and field gradients, in VASP (174 atoms): 3,440 s on 16 vCPUs (AMD EPYC)."]}